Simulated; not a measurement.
{"fragment": "SiH3OC(CH3)(CHC(CH3)(O))", "formula": "SiC5H10O2", "face": "Ir(211)", "about": "Part of a network of reactions for the thermal atomic layer deposition of Ir on itself. The slab was cut from the crystal at rev-vdW-DF2's lattice (a = 3.859 Å), and is 8.5 Å thick, with its lowest 50% of atoms held. It has (111) terraces three atoms wide, between (100) steps. In rev-vdW-DF2's tests of this slab with Cl, CO and an adatom, a finer k-mesh than the energies' moved an energy of adsorption by up to 0.008 eV (0.4%), a wider cell (where the site was the same) by 0.009 eV (0.5%), and more held layers by 0.02 eV (1.2%), where the percentages are of those energies' mean size.", "method": "Plane-wave PAW DFT. rev-vdW-DF2 made the structures and vibrations, from starts that learned potentials proposed, and r²SCAN+rVV10, optB88-vdW and RPBE are single points on those structures. optB88-vdW is close kin to rev-vdW-DF2, so their agreement shows little, and RPBE has no dispersion, so it binds large fragments too weakly. A star marks what is adsorbed. Each fragment is alone in its cell on a clean face, where a film that grows is crowded and rough. Energies are electronic, with no zero-point energy unless they say so. The slab is Ir72, with its lowest 36 atoms held, in a cell of 1.09 nm² by 25 Å, with a dipole correction. Its k-mesh is 2×2 shifted for structures and 3×3 shifted for energies, which are extrapolated from a Gaussian smearing of 0.2 eV. Each energy had a search for lower electronic states. rev-vdW-DF2's also tested for a magnet, and the other methods have spin only where it found one. Free molecules and solids were relaxed in rev-vdW-DF2 too, in cells and meshes of their own, and each method has one cutoff for them and the slab. Atoms count as bonded within 1.22 times the sum of their covalent radii plus 0.1 Å, and hollows of different stacking aren't told apart. Wavenumbers are with the slab held still, so by the reduced mass the stretch of a bond to one of its atoms is too low, by up to about half where that atom is much the lighter.", "search": "The learned potential PET-MAD relaxed 112 starts, which were made by bringing the free molecule down onto the face, so a form that lies behind a barrier isn't among them. It then tried 96 changes to the lowest. Another learned potential relaxed 144 more starts. DFT relaxed 5 of the proposed structures.", "known_errors": ["Against 9 binding energies of H, O and small molecules on Ru, Rh and Ir, derived from measurements, the mean absolute error was 0.33 eV (29% of the mean size) in rev-vdW-DF2, 0.49 (43%) in r²SCAN+rVV10, 0.33 (29%) in optB88-vdW and 0.29 (25%) in RPBE. In rev-vdW-DF2, all of them were too strong. RPBE's error is mostly that of NH₃ and two alkanes, which it binds too weakly or not at all. In rev-vdW-DF2, 7 differences between them of over 0.2 eV (0.61 on average) were 25% off, and 100% had the right sign. So rev-vdW-DF2 missed our pass mark (0.2 eV and 25%, with differences under 50% off and 85% right in sign). Trends between faces are barely tested. No measured case had a halogen, a precursor or a large ligand, or was on Mo or a compound.", "A random 75 early fragments were searched again, about three times as hard and from another seed. In rev-vdW-DF2 that found a state over 0.1 eV lower (3% of a mean formation energy) in 6 of them, by at most 0.8 eV. The larger ones among them had had about 50 to 65 starts on PET-MAD, where later ones have 112."], "first_starts_that_became_something_else_on_PET-MAD": {"SiHOC(CH3)(CHC(CH3)(O))* + 2 H*": 63, "SiH2OC(CH3)(CHC(CH3)(O))* + H*": 26, "SiOC(CH3)(CHC(CH3)(O))* + 3 H*": 8, "acac* + SiH* + 2 H*": 1}, "adsorption_energy_eV": {"reaction": "SiH3OC(CH3)(CHC(CH3)(O))(g) → SiH3OC(CH3)(CHC(CH3)(O))*", "rev-vdW-DF2": -2.82, "r²SCAN+rVV10": -3.33, "optB88-vdW": -2.8, "RPBE": -1.03, "range": "2.30 eV, 92% of their mean size (0.53 eV without RPBE)", "signs": "agree"}, "formation_energy_eV": {"reaction": "5 CH4(g) + 2 H2O(g) + SiH4(g) → SiH3OC(CH3)(CHC(CH3)(O))* + 9 H2(g)", "rev-vdW-DF2": 2.33, "r²SCAN+rVV10": 2.5, "optB88-vdW": 2.2, "RPBE": 5.18, "range": "2.98 eV, 98% of their mean size (0.30 eV without RPBE)", "signs": "agree"}, "desorption": {"about": "Whole, by detailed balance with an ideal gas, assuming that every collision sticks with no barrier, on 15 sites a nm². It may react sooner. The adsorbate's atoms vibrate harmonically on a rigid slab, with imaginary modes and those under 50 cm⁻¹ raised to that, which understates the entropy of what is loosely bound.", "°C": [200, 300, 400], "rev-vdW-DF2_zero_point_change_on_adsorbing_eV": -0.02, "free_energy_of_adsorption_at_10_Pa_eV": {"rev-vdW-DF2": [-1.35, -1.04, -0.74], "r²SCAN+rVV10": [-1.86, -1.55, -1.25], "optB88-vdW": [-1.33, -1.03, -0.72], "RPBE": [0.44, 0.75, 1.05]}, "log10_rate_constant_per_s": {"rev-vdW-DF2": [-10.5, -5.3, -1.8], "r²SCAN+rVV10": [-15.9, -9.8, -5.6], "optB88-vdW": [-10.3, -5.2, -1.6], "RPBE": [8.5, 10.4, 11.6], "range": [24.4, 20.2, 17.2], "range_without_RPBE": [5.6, 4.6, 4.0]}}, "in_rev-vdW-DF2": {"bonded": "C to 1 Ir (×3); O to 1 Ir (×2)", "bonds_to_the_slab_Å": {"C5–Ir(s)": [2.25], "O6–Ir(s)": [2.08], "C7–Ir(s)": [2.13], "C9–Ir(s)": [2.1], "O14–Ir(s)": [2.29]}, "own_bonds_Å": {"C1–C5": 1.51, "C5–O6": 1.32, "C5–C7": 1.49, "C7–C9": 1.45, "C9–C10": 1.5, "C9–O14": 1.46, "O14–Si15": 1.71, "Si15–H16": 1.49, "Si15–H17": 1.48, "Si15–H18": 1.49}, "bader_charge_e": -0.33, "bader_charges_e": {"C1": 0.02, "C5": 0.63, "O6": -1.0, "C7": -0.11, "C9": 0.31, "C10": 0.04, "O14": -1.27, "Si15": 2.77}, "work_function_eV": {"clean": 5.53, "with_it": 4.55}, "d_band_centre_of_the_bonded_atoms_when_clean_eV": -1.9, "largest_move_of_a_slab_atom_Å": 0.11, "wavenumbers_cm-1": "38 71 77 94 123 160 171 190 205 221 233 251 306 337 357 414 459 515 528 585 659 673 705 803 844 859 896 908 924 940 971 984 1023 1055 1145 1263 1289 1342 1356 1376 1412 1414 1417 1428 2158 2177 2210 2908 2915 2979 2990 3020 3031 3044", "poses_and_their_eV_above_it_on_the_structures_mesh": [["C to 1 Ir (×3); O to 1 Ir (×2)", 0.0], ["C to 1 Ir (×3); O to 1 Ir", 0.34], ["O to 1 Ir (×2); C to 1 Ir (×2)", 0.5]], "structure_Å": "C1 0.00 0.00 2.46; H2 -0.88 0.64 2.29; H3 0.87 0.43 1.93; H4 0.23 -0.02 3.54; C5 -0.28 -1.41 2.00; O6 -1.50 -1.89 2.12; C7 0.90 -2.31 1.90; H8 1.86 -1.78 1.94; C9 0.90 -3.76 2.06; C10 -0.12 -4.57 2.79; H11 -1.12 -4.15 2.64; H12 -0.10 -5.61 2.44; H13 0.11 -4.56 3.87; O14 2.22 -4.38 2.16; Si15 3.53 -3.74 3.04; H16 2.99 -3.34 4.37; H17 4.49 -4.86 3.13; H18 4.12 -2.56 2.34; Ir(s) -1.44 -1.52 0.08; Ir(s) 0.67 -3.28 0.02; Ir(s) 2.77 -5.02 0.04"}, "doubts": ["Some of these results are doubtful; see the notes after them."], "notes_on_the_results": {"doubts": ["In DFT 2 of its 5 starts didn't stay whole, and the lowest of those became SiH2OC(CH3)(CHC(CH3)(O))* + H*, so this minimum may be a high and short-lived one, whose energy is no guide to how strongly the face binds it."]}, "run_times": ["a search for a fragment's poses with the learned potential PET-MAD (90 atoms): 1,594 s on 16 vCPUs (AMD EPYC).", "relaxations with a learned potential, and not DFT (90 atoms): 60 s on one shared H100.", "rev-vdW-DF2 relaxation of a slab, 6 runs (72 to 90 atoms): 37 to 1,023 s each on 16 vCPUs (AMD EPYC, Intel Xeon).", "rev-vdW-DF2 single point on a slab, with a search for lower electronic states, 3 runs (72 to 90 atoms): 23 to 782 s each on 16 vCPUs (AMD EPYC).", "r²SCAN+rVV10 single point on a slab, with a search for lower electronic states, 2 runs (72 to 90 atoms): 120 to 712 s each on 16 vCPUs (AMD EPYC, Intel Xeon).", "optB88-vdW single point on a slab, with a search for lower electronic states, 2 runs (72 to 90 atoms): 48 to 280 s each on 16 vCPUs (AMD EPYC, Intel Xeon).", "RPBE single point on a slab, with a search for lower electronic states, 2 runs (72 to 90 atoms): 37 to 208 s each on 16 vCPUs (AMD EPYC, Intel Xeon).", "rev-vdW-DF2 force constants of an adsorbate by finite differences in the DFT code, 3 runs (90 atoms): 736 to 2,388 s each on 16 vCPUs (AMD EPYC, Intel Xeon)."]}